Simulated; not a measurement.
{"formula": "Gd4BC2Br3", "space_group": "P2_1/m", "property": "orbital make-up of the electronic states", "method": {"name": "r²SCAN, with Löwdin's projections of the states", "program": "our DFT code", "known_error": "In our tests on 61 crystals, our DFT code and VASP agreed within 0.05 eV on a centre and 1 point on a share nine times in ten, but another choice of orbitals often changes a share by 10 to 60% of itself, and typically moves a centre by 0.1 eV, or by 0.3 for an early metal's d and 0.7 for a metal's p."}, "notes": ["Our DFT code projects the states on free atoms' orbitals, made orthogonal by Löwdin's method, and our own script averages over energy, so counts and shares are approximate.", "A shell's centre is the mean energy of the middle 80% of its filled states, over all its element's atoms, and its marks are the means around their 10% and 90% points. Its count includes its share of the bonds, so a formally empty shell has one too.", "r²SCAN puts Gd's filled 4f states about 3 eV too high, and its empty ones too low.", "Energies are from the Fermi level, and states are counted down to −12 eV, or −17 for Gd 5d, B 2p, C 2p and Br 4p. A shell may have gaps between its marks, so its centre is a mean and needn't be a level. Weight in a distant band can pull a mark far out, and the centre too.", "Densities of states are of both spins, and are converged to about 5%, except beside narrow peaks and in dips. Those at the Fermi level are averaged over about 0.1 eV, so beside a steep edge they take in its tail.", "The rest of the states lies in shells that aren't named, such as most elements' outer s, or in no orbital, as between the atoms. Most metals' empty p shells aren't projected on, so their neighbours' counts and shares take in part of that weight.", "The d shell of Gd is wide enough to take in part of the neighbours' states, so its weight in the filled states and at the Fermi level can be too high.", "These states are calculated without spin–orbit coupling, which would split Br 4p and Gd 4f.", "The remaining notes are on the crystal's structure and ground state.", "r²SCAN can choose the wrong magnetic order in a metal."], "caution": "The crystal's structure or ground state is in some doubt; see the notes after the results.", "values": {"filled_shells": {"Gd 5d": {"electrons_per_atom": 1.9, "centre_eV": -3.3, "lower_mark_eV": null, "upper_mark_eV": -0.7}, "Gd 4f": {"electrons_per_atom": 7.1, "centre_eV": -5.2, "lower_mark_eV": -5.8, "upper_mark_eV": -4.8}, "B 2p": {"electrons_per_atom": 2.3, "centre_eV": null, "lower_mark_eV": null, "upper_mark_eV": -1.0}, "C 2p": {"electrons_per_atom": 3.3, "centre_eV": -2.39, "lower_mark_eV": -4.7, "upper_mark_eV": -1.4}, "Br 4p": {"electrons_per_atom": 5.3, "centre_eV": -5.01, "lower_mark_eV": -6.2, "upper_mark_eV": -3.8}}, "states_at_the_fermi_level_per_eV_per_atom": 0.18, "mean_states_per_eV_per_atom_in_ranges_from_the_fermi_level": {"−1.5 to 0 eV": 0.2, "−0.3 to 0 eV": 0.15, "0 to 0.3 eV": 0.18, "0 to 1.5 eV": 0.66}, "shares_at_the_fermi_level_percent": {"Gd 5d": 78, "C 2p": 6, "B 2p": 6, "Br 4p": 4, "Gd 4f": 2, "the rest": 4}, "states_at_the_fermi_level_per_eV_per_atom_of_its_element": {"Gd 5d": 0.35, "Gd 4f": 0.01, "B 2p": 0.1, "C 2p": 0.051, "Br 4p": 0.022}}, "structure": {"cell": {"a": 9.671, "b": 3.69, "c": 12.524, "beta": 106.62}, "sites": [["Gd", "2e", 0.0424, 0.25, 0.1937], ["Gd", "2e", 0.2156, 0.25, 0.733], ["Gd", "2e", 0.7438, 0.25, 0.9802], ["Gd", "2e", 0.8751, 0.25, 0.5404], ["B", "2e", 0.036, 0.25, 0.9796], ["C", "2e", 0.128, 0.25, 0.8947], ["C", "2e", 0.9502, 0.25, 0.3653], ["Br", "2e", 0.3613, 0.25, 0.5561], ["Br", "2e", 0.5342, 0.25, 0.1324], ["Br", "2e", 0.7152, 0.25, 0.7285]], "relaxed_in": "r²SCAN", "starting_structure": "a measured one from the Crystallography Open Database"}, "ground_state": {"method": "r²SCAN", "program": "our DFT code", "energy_above_hull_meV_per_atom": 0, "magnetic_order": "ferromagnetic", "kind_of_order_is_decided_in_this_method": false}, "notes_on_the_results": {"notes": ["Part of B 2p lies far down, among the s bands, which pull its lower mark down to −9.5 eV, and can pull its centre too, which comes out at −4.01 eV, so neither is given as a value.", "Part of Gd 5d lies far down, among the s bands, which pull its lower mark down to −8.6 eV, so that isn't given as a value.", "Within 1.5 eV of the Fermi level the density of states, per eV and atom and averaged over about 0.1 eV, is highest (2.37) at +1.35 eV. Within 1.5 eV of the Fermi level it is lowest (0.10) at −1.25 eV.", "The remaining notes are on the crystal's structure and ground state.", "The magnetic order is undecided, since the lowest states are too close to rank with confidence."]}, "run_times": {"this_property": ["Our DFT code, r²SCAN single point with density of states (20 atoms, 120 k-points, 756-point k-mesh for the density of states, spin-polarised): 4.7 min on 16 vCPUs (AMD EPYC)."]}}